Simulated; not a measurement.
{"formula": "CaC2", "space_group": "C2/m", "property": "large polarons", "method": {"name": "r²SCAN, by Fröhlich's model and Feynman's solution of it, from the band masses, the Born charges and the vibrations at Γ", "program": "dft", "known_error": "In our tests on six simple semiconductors and halides, the electrons' coupling lay within 20% of the value that follows from measurements in five (listed by Devreese, arXiv:cond-mat/0004497) and was half of it in CuCl (whose measured phonon we took from memory), and holes, edges of d or f bands and compounds of Pb, Bi or Po weren't tested."}, "notes": ["Masses are in electron masses, at the polar phonons' energy from each band edge, and α is the Fröhlich coupling. The model leaves out short-range forces, which can trap a carrier whatever its α.", "Here k is in the reciprocal vectors of the cell that is given.", "The remaining notes are on the crystal's structure and ground state.", "The gap in r²SCAN is typically 20 to 30% too narrow, by our tests."], "caution": "Some of these results are doubtful; see the notes after them.", "values": {"electron_frohlich_coupling": 1.98, "electron_polaron_binding_meV": 102, "electron_polaron_mass_m_e": 0.79, "hole_frohlich_coupling": 5.02, "hole_polaron_binding_meV": 273, "hole_polaron_mass_m_e": null, "mean_longitudinal_polar_phonon_meV": 50}, "structure": {"cell": {"a": 7.172, "b": 3.824, "c": 7.393, "beta": 107.03}, "sites": [["Ca", "4i", 0.2033, 0, 0.2465], ["C", "4i", 0.0792, 0, 0.5641], ["C", "4i", 0.4516, 0, 0.058]], "relaxed_in": "r²SCAN", "starting_structure": "a calculated one from the Materials Project"}, "ground_state": {"method": "r²SCAN", "program": "dft", "energy_above_hull_meV_per_atom": 90, "magnetic_order": "none"}, "notes_on_the_results": {"notes": ["ε∞ is 3.67 and ε₀ is 8.75, and 1/ε∞ − 1/ε₀, as a mean over directions, is 0.158. The longitudinal polar modes that screen most lie at about 51 meV.", "Electrons, at the zone-boundary point k = (0.5, 0.5, −0.5): the conductivity mass is 0.52, and α uses ⟨√m⟩² = 0.57. Summed over the polar modes, α is 1.98, and with a mean phonon of 50 meV the length √(ħ/2mω) is 11.5 Å. The polaron is bound by 102 meV, and its mass is 0.79. With the band's anisotropy, the coupling is taken to add to the polaron's mass as α = 2.20 would in a round band. By direction and band, the masses run from about 0.36 to 1.5 or more, so one mass stands for them only roughly.", "Holes, at a point near k = (0.77, 0, −0.26): the conductivity mass is 3.2, and α uses ⟨√m⟩² = 3.6. Summed over the polar modes, α is 5.02, and with a mean phonon of 50 meV the length √(ħ/2mω) is 4.6 Å. The polaron is bound by 273 meV, and its mass is 20. With the band's anisotropy, the coupling is taken to add to the polaron's mass as α = 5.90 would in a round band. By direction and band, the masses run from about 1.7 to 10 or more, so one mass stands for them only roughly. The polaron's mass counts as no value, since at so strong a coupling it rises steeply with any error in α, and the carrier may trap itself."]}, "run_times": {"this_property": ["r²SCAN DFPT Γ-point phonons, permittivity and Born charges with their ground state (6 atoms, 100 k-points, further k-points of its own for the field's response): 15 s on 16 vCPUs (Intel Xeon).", "r²SCAN single point with band energies, 3 runs (6 atoms, 100 k-points): from 6 s (bands at 1 k-point) to 20 s (bands at 197 k-points) on 4 vCPUs (Intel Xeon), summing to 46 s.", "Together these used 7.1 vCPU-minutes."]}}